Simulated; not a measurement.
{"material": "amorphous SiO₂/largely crystalline HfO₂ with an oxide layer of 75% Y and 25% Rb", "family": "dipole layers between amorphous silica and largely crystalline hafnia", "design": {"dopant": "Y", "codopant": "Rb", "share": 25}, "added_cations_1e14_per_cm2": {"Rb": 1.81, "Y": 5.44}, "method": "Learned potentials made this structure. NEP89 quenched the two films, and PET-MAD relaxed them, and then, with every mass set to 25 u, melted the middle of the stack at 5000 K, held it at 3200 K for 4.5 ps, cooled it to 1400 K in 9 ps and then to 100 K, and relaxed it. r²SCAN at 500 eV (PAW, Γ point, dipole correction) then relaxed it for up to 12 steps, towards 0.12 eV/Å. Atoms tagged 0 stayed where the potentials put them, and those tagged 2 moved as one body. The undoped stacks' and crystalline oxides' values were calculated beforehand in the DFT code, with the same PAW files. A threshold shift is the vacuum step of a blank, which is the same stack with a layer of HfO₂, less this stack's.", "check_against_measurements": "This method missed its check: for six elements, differences between mean shifts were 0.32 V off, where 0.25 was allowed and predicting no change gives 0.44. That supports a large change's direction, and not its size. The other quantities are unchecked. No measured shift was compared for Rb. Measured with Y alone, in other stacks: −0.14 V for 0.1 nm of its oxide, and −0.22 V for 0.7 nm (Zheng et al., IEEE Transactions on Electron Devices, 2022).", "limits": "There is no silicon channel, gate metal or fixed charge, and the layer was put at the interface by hand. The potentials have no explicit long-range electrostatics. PET-MAD's energies favour large dipoles more than r²SCAN's do, so it probably exaggerates differences between layers. The slab's free faces can set its gap. The melt's height is fixed by an assumed volume for each oxide, which the added thickness mostly repeats.", "note": "This is one small glass. Its step scatters from glass to glass by 0.6 to 1.2 V, depending on the layer, so only the mean of many is a prediction. A state's shares are as the DFT code divides it among the atoms, and another division would give other shares.", "zero_of_the_shifts": "The blank only adds HfO₂ to HfO₂, which should shift nothing, yet its vacuum step lies 0.26 ± 0.05 V from that of the stack with no layer, for an unknown cause. So the zero of these shifts is unsure by about that much, and those from the blank were mostly more negative than the measured ones.", "threshold_shift_of_all_cells_V": {"mean": -1.014, "standard_error": 0.09, "cells": 125, "mean_from_the_stack_with_no_layer": -0.749}, "r2SCAN": {"vacuum_step_hafnia_less_silica_eV": -1.251, "slab_gap_eV": 3.857, "highest_filled_state_shares": {"O": 0.94, "Si": 0.02, "Hf": 0.02, "Y": 0.02, "Rb": 0.0}, "lowest_empty_state_shares": {"O": 0.4, "Si": 0.0, "Hf": 0.59, "Y": 0.01, "Rb": 0.0}, "threshold_shift_V": -0.376, "largest_force_left_eV_per_angstrom": 0.044, "dopants": {"Rb": {"effective_coordination_number": 7.95, "oxygen_bond_angstrom": 3.028, "share_of_its_oxygens_on_Si": 0.82, "share_of_its_oxygens_on_Hf": 0.18}, "Y": {"effective_coordination_number": 5.54, "oxygen_bond_angstrom": 2.281, "share_of_its_oxygens_on_Si": 0.5, "share_of_its_oxygens_on_Hf": 0.5}}, "Si_O_Si_bridges": 43, "oxygens_on_one_Si": 10, "O_O_bonds": 0}, "structure_from_the_learned_potentials": {"cell_angstrom": [10.5, 10.5, 29.0], "elements": "O O O Si O Si Si Si O O O O O O Si O Si Si O O O O O O Si O Si O O Si Si Si O Si O O O Si Si O O O O O O O O Si O O O Si O Si O O O O O O Si O Si O Si O Si O Si O Si O O O O O O O Hf O O O O O O Hf Hf Hf O Hf O Hf O O Hf O O O O O O O O O O Hf O O Hf O O O O Hf O Hf Hf O O O O Hf O Hf O O Hf O O O Hf Hf O O Hf Hf Hf Hf O Hf Hf O O Hf Y Rb Y Y O O O O Y Rb O O O Y O O Y O", "tags": "101000111111111001111000110001010101111100111011101011100000001001110000112112112122122211111222121211211222112211112222212112211111212222212221111111111111111111", "positions_angstrom": [[5.397, 7.918, 11.365], [4.009, 0.845, 5.713], [1.196, 0.79, 11.126], [4.506, 9.771, 5.828], [3.148, 3.468, 6.18], [2.521, 4.906, 6.776], [3.865, 5.126, 9.649], [8.879, 2.993, 9.24], [4.498, 2.113, 13.422], [7.106, 6.278, 13.819], [8.313, 4.446, 12.323], [10.086, 9.44, 12.742], [3.094, 6.176, 10.637], [9.224, 7.088, 12.537], [5.915, 1.317, 13.355], [4.399, 2.02, 8.073], [7.486, 9.611, 6.019], [3.548, 2.21, 9.516], [1.658, 3.245, 11.974], [1.956, 2.581, 9.39], [7.622, 9.201, 11.885], [7.993, 0.663, 5.878], [10.472, 0.589, 6.262], [8.596, 8.468, 5.605], [6.118, 9.416, 11.374], [7.413, 6.473, 10.955], [9.773, 7.464, 6.161], [3.448, 8.718, 5.116], [9.188, 4.302, 8.29], [2.622, 0.054, 11.434], [3.411, 1.947, 6.775], [7.936, 6.038, 12.468], [0.634, 7.739, 5.271], [1.078, 2.401, 10.745], [2.069, 1.305, 7.433], [2.729, 10.423, 13.04], [2.913, 9.062, 10.859], [9.126, 8.617, 11.802], [2.196, 7.567, 10.969], [7.524, 3.194, 10.131], [2.666, 6.396, 6.068], [0.243, 10.16, 8.658], [9.37, 8.563, 10.2], [3.94, 3.608, 10.266], [1.675, 7.359, 12.441], [9.349, 5.873, 6.088], [5.978, 9.839, 9.798], [2.453, 0.147, 14.64], [1.211, 7.671, 9.684], [8.902, 1.745, 8.156], [3.707, 1.012, 10.602], [9.834, 4.478, 6.801], [5.413, 5.404, 9.877], [7.077, 3.508, 11.71], [10.035, 2.72, 10.358], [1.863, 9.152, 6.957], [10.144, 7.732, 7.737], [6.03, 9.548, 5.246], [9.42, 3.087, 5.996], [0.948, 4.583, 6.95], [9.185, 1.55, 6.556], [3.348, 5.159, 8.134], [6.002, 6.824, 10.271], [7.209, 9.273, 7.582], [2.166, 7.961, 5.842], [6.384, 1.363, 14.927], [0.011, 8.565, 9.073], [5.717, 4.214, 12.158], [1.078, 0.036, 7.318], [4.611, 9.432, 7.425], [5.838, 8.989, 8.38], [5.655, 7.423, 8.768], [8.053, 0.767, 19.335], [3.272, 3.663, 19.049], [1.748, 4.214, 23.831], [5.216, 2.046, 17.823], [8.365, 8.664, 18.528], [4.187, 0.705, 23.881], [7.086, 9.644, 19.812], [9.135, 6.103, 19.011], [1.784, 2.468, 21.874], [3.51, 8.945, 18.782], [1.747, 0.714, 23.828], [7.0, 7.709, 23.832], [0.328, 3.694, 19.992], [5.625, 4.208, 22.358], [0.377, 4.211, 22.356], [8.293, 5.957, 23.456], [3.085, 0.73, 20.323], [9.156, 2.217, 19.932], [5.968, 9.653, 18.049], [5.015, 4.196, 18.33], [6.38, 5.913, 18.155], [4.19, 4.207, 23.882], [5.625, 0.706, 22.359], [9.438, 0.71, 23.884], [0.615, 9.484, 17.985], [1.786, 9.459, 21.874], [8.649, 0.343, 16.285], [9.441, 4.209, 23.881], [0.386, 0.841, 20.237], [0.774, 6.121, 17.623], [9.756, 2.462, 22.066], [1.202, 3.715, 16.972], [1.836, 6.638, 15.135], [8.291, 9.457, 23.457], [9.761, 9.462, 22.068], [4.508, 2.457, 22.068], [7.783, 9.1, 16.677], [5.926, 3.945, 16.435], [7.035, 5.96, 21.872], [9.759, 5.96, 22.062], [8.148, 3.806, 19.296], [2.334, 5.302, 16.38], [6.055, 7.682, 20.022], [10.097, 4.395, 17.968], [8.29, 2.459, 23.458], [4.51, 9.456, 22.066], [7.036, 9.454, 21.875], [7.0, 4.211, 23.828], [1.749, 7.708, 23.825], [4.341, 0.43, 18.721], [1.786, 5.956, 21.869], [10.229, 7.672, 18.274], [0.569, 8.019, 20.12], [4.51, 5.957, 22.065], [0.374, 0.713, 22.358], [5.626, 0.473, 20.258], [1.92, 1.634, 15.065], [5.762, 4.378, 20.182], [1.718, 9.686, 19.679], [1.985, 2.396, 19.719], [9.441, 7.707, 23.878], [8.692, 4.239, 16.504], [0.377, 7.708, 22.353], [5.628, 7.706, 22.358], [3.041, 5.956, 23.454], [3.04, 2.458, 23.457], [4.19, 7.706, 23.882], [7.385, 5.644, 19.84], [3.041, 9.456, 23.456], [7.033, 2.457, 21.875], [6.997, 0.708, 23.828], [5.082, 7.631, 18.133], [0.549, 0.853, 16.745], [9.815, 1.616, 13.291], [0.402, 7.899, 14.158], [7.523, 2.259, 16.826], [3.832, 10.493, 15.474], [7.09, 2.023, 12.446], [3.407, 4.249, 14.982], [2.327, 1.092, 18.09], [4.199, 2.232, 15.643], [4.359, 7.926, 14.08], [3.913, 5.977, 17.6], [6.16, 7.779, 16.38], [5.556, 10.395, 12.55], [7.173, 5.717, 15.908], [9.766, 2.251, 17.995], [9.137, 7.763, 16.168], [3.593, 3.944, 12.754], [1.223, 9.703, 15.143]]}, "structure_after_r2SCAN": {"cell_angstrom": [10.5, 10.5, 29.0], "elements": "O O O Si O Si Si Si O O O O O O Si O Si Si O O O O O O Si O Si O O Si Si Si O Si O O O Si Si O O O O O O O O Si O O O Si O Si O O O O O O Si O Si O Si O Si O Si O Si O O O O O O O Hf O O O O O O Hf Hf Hf O Hf O Hf O O Hf O O O O O O O O O O Hf O O Hf O O O O Hf O Hf Hf O O O O Hf O Hf O O Hf O O O Hf Hf O O Hf Hf Hf Hf O Hf Hf O O Hf Y Rb Y Y O O O O Y Rb O O O Y O O Y O", "tags": "101000111111111001111000110001010101111100111011101011100000001001110000112112112122122211111222121211211222112211112222212112211111212222212221111111111111111111", "positions_angstrom": [[5.488, 7.784, 11.328], [4.009, 0.845, 5.713], [1.262, 0.714, 11.084], [4.506, 9.771, 5.828], [3.148, 3.468, 6.18], [2.521, 4.906, 6.776], [3.934, 5.103, 9.611], [8.904, 2.981, 9.227], [4.591, 1.969, 13.311], [7.153, 6.232, 13.615], [8.374, 4.352, 12.236], [10.101, 9.349, 12.813], [3.21, 6.189, 10.571], [9.338, 6.965, 12.41], [6.004, 1.178, 13.244], [4.399, 2.02, 8.073], [7.486, 9.611, 6.019], [3.568, 2.206, 9.506], [1.668, 3.156, 11.971], [1.978, 2.559, 9.386], [7.682, 9.061, 11.874], [7.993, 0.663, 5.878], [10.472, 0.589, 6.262], [8.596, 8.468, 5.605], [6.191, 9.284, 11.342], [7.528, 6.378, 10.792], [9.773, 7.464, 6.161], [3.448, 8.718, 5.116], [9.188, 4.302, 8.29], [2.707, -0.016, 11.33], [3.411, 1.947, 6.775], [8.03, 5.957, 12.309], [0.634, 7.739, 5.271], [1.096, 2.331, 10.729], [2.069, 1.305, 7.433], [2.873, 10.224, 12.904], [3.021, 9.042, 10.651], [9.205, 8.542, 11.802], [2.296, 7.564, 10.834], [7.526, 3.155, 10.068], [2.666, 6.396, 6.068], [0.243, 10.16, 8.658], [9.466, 8.556, 10.213], [3.948, 3.601, 10.259], [1.764, 7.403, 12.3], [9.349, 5.873, 6.088], [6.013, 9.796, 9.805], [2.611, -0.098, 14.499], [1.284, 7.637, 9.575], [8.902, 1.745, 8.156], [3.771, 1.005, 10.568], [9.834, 4.478, 6.801], [5.501, 5.318, 9.758], [7.116, 3.426, 11.647], [10.055, 2.664, 10.341], [1.863, 9.152, 6.957], [10.144, 7.732, 7.737], [6.03, 9.548, 5.246], [9.42, 3.087, 5.996], [0.948, 4.583, 6.95], [9.185, 1.55, 6.556], [3.348, 5.159, 8.134], [6.08, 6.734, 10.191], [7.209, 9.273, 7.582], [2.166, 7.961, 5.842], [6.503, 1.164, 14.791], [0.061, 8.558, 9.053], [5.768, 4.139, 12.104], [1.078, 0.036, 7.318], [4.611, 9.432, 7.425], [5.838, 8.989, 8.38], [5.655, 7.423, 8.768], [8.281, 0.465, 19.111], [3.383, 3.448, 18.657], [1.96, 3.936, 23.516], [5.414, 1.821, 17.604], [8.501, 8.403, 18.198], [4.398, 0.427, 23.566], [7.249, 9.376, 19.502], [9.27, 5.863, 18.735], [1.995, 2.19, 21.559], [3.678, 8.69, 18.477], [1.958, 0.436, 23.512], [7.211, 7.431, 23.516], [0.497, 3.43, 19.702], [5.836, 3.93, 22.042], [0.588, 3.933, 22.04], [8.504, 5.679, 23.14], [3.266, 0.472, 20.003], [9.311, 1.974, 19.666], [6.14, 9.413, 17.736], [5.162, 3.971, 18.044], [6.528, 5.664, 17.848], [4.401, 3.929, 23.566], [5.836, 0.428, 22.043], [9.649, 0.432, 23.568], [0.774, 9.232, 17.73], [1.997, 9.181, 21.558], [8.802, 0.105, 16.027], [9.652, 3.931, 23.566], [0.588, 0.588, 19.919], [0.884, 5.887, 17.355], [9.967, 2.184, 21.75], [1.295, 3.459, 16.71], [1.975, 6.319, 14.864], [8.502, 9.179, 23.142], [9.972, 9.184, 21.752], [4.719, 2.179, 21.753], [7.929, 8.853, 16.342], [6.05, 3.705, 16.167], [7.246, 5.682, 21.557], [9.97, 5.682, 21.747], [8.3, 3.556, 19.006], [2.442, 5.069, 16.206], [6.232, 7.407, 19.731], [10.206, 4.151, 17.694], [8.501, 2.181, 23.143], [4.721, 9.178, 21.75], [7.247, 9.176, 21.559], [7.211, 3.933, 23.513], [1.96, 7.43, 23.51], [4.516, 0.169, 18.408], [1.997, 5.678, 21.554], [10.355, 7.439, 18.007], [0.751, 7.739, 19.828], [4.721, 5.679, 21.75], [0.585, 0.435, 22.043], [5.804, 0.198, 19.95], [2.032, 1.375, 14.883], [5.922, 4.111, 19.882], [1.906, 9.405, 19.386], [2.155, 2.138, 19.397], [9.652, 7.429, 23.562], [8.816, 3.997, 16.219], [0.588, 7.43, 22.038], [5.839, 7.428, 22.043], [3.252, 5.678, 23.138], [3.251, 2.18, 23.141], [4.401, 7.428, 23.566], [7.525, 5.4, 19.53], [3.252, 9.178, 23.14], [7.244, 2.179, 21.56], [7.208, 0.43, 23.513], [5.241, 7.389, 17.837], [0.661, 0.6, 16.514], [9.87, 1.565, 13.274], [0.512, 7.686, 14.062], [7.652, 2.018, 16.6], [3.998, 10.274, 15.328], [7.15, 1.925, 12.337], [3.532, 3.987, 14.886], [2.531, 0.875, 17.766], [4.281, 2.009, 15.519], [4.409, 7.688, 13.918], [4.06, 5.778, 17.34], [6.314, 7.526, 16.093], [5.624, 10.258, 12.495], [7.278, 5.455, 15.632], [9.873, 2.012, 17.724], [9.33, 7.54, 15.887], [3.647, 3.8, 12.702], [1.444, 9.412, 15.026]]}, "run_times": ["melt and quench of 2 cells with the learned potential PET-MAD, 64 runs (162 atoms): 2,376 to 4,956 s each on 4 vCPUs (AMD EPYC, Intel Xeon).", "r²SCAN relaxation, 126 runs (162 atoms): 130 to 880 s each on 16 vCPUs (AMD EPYC, Intel Xeon).", "HSE06 single point, 4 runs (162 atoms): 788 to 1,684 s each on 16 vCPUs (Intel Xeon)."]}